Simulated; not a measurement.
{"title": "Selective deposition: TaCl₅ [tantalum pentachloride] on a layer of the inhibitor SiMe₃(NMe₂) [(dimethylamino)trimethylsilane] on amorphous SiO₂ with 4.1 OH per nm²", "layer": {"each_molecule_binds_by": "SiMe₃(NMe₂) + H* → SiC₃H₉* + C₂H₇N", "molecules_in_the_full_cell": 4, "molecules_per_nm2": 2.8, "note": "The layer is taken as given here, whether or not it would form and last at a process's temperature."}, "notation": "A star marks what is bound to the surface, and an inhibitor's group is written as its formula in square brackets.", "series": [{"series": "Selective deposition: TaCl₅ [tantalum pentachloride] on a layer of SiMe₃(NMe₂) [(dimethylamino)trimethylsilane] on each surface", "what_changes": "the surface"}, {"series": "Selective deposition: each precursor on a layer of SiMe₃(NMe₂) [(dimethylamino)trimethylsilane] on amorphous SiO₂ with 4.1 OH per nm²", "what_changes": "the precursor"}, {"series": "Selective deposition: TaCl₅ [tantalum pentachloride] on a layer of each inhibitor on amorphous SiO₂ with 4.1 OH per nm²", "what_changes": "the inhibitor"}], "method": {"slab": "The slab was cut from a glass that the learned potential PET-MAD-S 1.6 quenched from the melt, and that r²SCAN+rVV10 relaxed to zero stress. Its lower part is held, and the cut bonds there are capped with H or OH. That potential chose which silanols to condense, and annealed the top, and r²SCAN+rVV10 then chose among several forms. Learned potentials proposed the layer's packing. For this record DFT relaxed all but the 34 held atoms of the slab's 149 (Si₃₃C₁₂H₄₄O₆₀), in a periodic cell of 12.05 by 12.04 Å at 91° (1.45 nm²) that is 30 Å high. Those atoms and that height are the full layer's.", "dft": "Plane-wave PAW DFT, with a cutoff of 540 eV (around which the plane waves fade out), the Γ point alone, Gaussian smearing of 0.01 eV and a dipole correction. Each gas is one molecule in a box, at the same cutoff. Structures were converged on r²SCAN+rVV10's own forces, to 0.05 eV/Å, or at worst 0.1, unless a doubt says otherwise, by our optimiser, in which a learned potential only chooses the next point. Each energy is then a single point with a search for lower electronic states, magnetic ones included. The values in HSE06-D3(BJ), optB88-vdW, rev-vdW-DF2 and ωB97M-V are such single points on r²SCAN+rVV10's structures, and not those methods' own minima or saddles.", "search": "The structures were proposed by the potential PET-MAD (PET-MAD-S 1.6, learned from r²SCAN without spin), with D3(BJ) added. For binding, the whole precursor was dropped on the layer from up to 32 starts, and the lowest were briefly annealed with the layer. A reaction's own start counts as bound too, unless the potential's way in to it has a hump that would hinder it. A lower start behind such a hump is noted, or listed as a reaction if it binds by over 1.8 eV. Each search's energies count from the lowest, in DFT, of a few forms of the layer alone, among them any lower one that it had itself made. These reactions were searched, unless a note says otherwise: the sort that is fastest on the clean face and up to two others, at the roomiest places that the layer leaves, and the likeliest of a few sorts of attack on the inhibitor. For each, the precursor was lowered into the layer from up to 32 starts, held with its bonds half made, and annealed. The lowest structures were climbed to saddles, or scanned along those bonds. Where the top was low, the precursor was also drawn back out by stages, to look for a higher point on its way in. DFT then converged the best path's top and its products, but didn't follow the path between them. A saddle has a negative curvature in DFT along the reacting bonds, and may have soft unstable motions besides. Where none was reached, the top is a structure that springs held, without the springs' energy, which can lie above or below the true saddle. Where the way in has a top too, the values are for the one whose free energy at 500 K is estimated to be higher, and each rate takes whichever is higher by its own method and temperature. A second learned potential also annealed some of the best structures, and its structure is used where DFT found that clearly lower. A lower pose or path, or another reaction altogether, may exist.", "warnings": "The optimiser's points go through the program's interface for dynamics, which can warn of a trajectory's energy whenever the search jumps to an unrelated structure. A real change of electronic state at a given structure shows against its single point, and is then listed as a doubt.", "states": "All of these are r²SCAN+rVV10's, unless a key names another method. An atom's number is its place in the cell, and a bonded neighbour is any atom within about 1.3 times the sum of the covalent radii, which at a saddle can be a mere contact. Energies count from the surface before the step, with any arriving gas far away. A slab's gap and edges are those of the whole thin slab at its k-points, surface states and underside included, so they aren't the material's own. The dipole is the whole cell's, and is positive where its positive end is on top. The room above a site is the mean distance to the inhibitors' nearest heavy atom from points 1.5, 3 and 4.5 Å above it, each counted up to 6 Å. Positions are those of the precursor and the atoms that hold it, with the vacuum along +z.", "rates": "Rates are by transition-state theory, from each named method's energies on r²SCAN+rVV10's structures, with a value for each temperature. The spread is the range of the methods' logarithms. rev-vdW-DF2 and optB88-vdW are close kin, so their agreement shows little. Gases are ideal, with their translation, rigid rotation, symmetry number and spin. Calculated vibrations are r²SCAN+rVV10's harmonic ones, of the whole molecule and of the surface's light atoms that it engages. A small imaginary one counts as real, and any under 50 cm⁻¹ is raised to that. Vibrations from the clean face are r²SCAN+rVV10's harmonic ones for the same sort of state without the inhibitor, so they leave out any entropy that crowding takes. Estimated vibrations come from a rule of ours, which turns a gas's rigid motions into soft vibrations and is fitted to calculated ones, so their prefactors are only typical ones. On 919 calculated states, most of them outside that fit, it misses the free energy's thermal part by 12% on average (about 13-fold in a rate at 280 °C), and by far more with bulky ligands, so it's shifted to match a like calculated state where there is one. Every site is taken to cover 0.2 nm², to match the calculated one, to ignore its neighbours and to trap each molecule that strikes it while it's empty. Desorption follows from that by detailed balance. “At once” marks a constant over kT/h, about 10¹³ s⁻¹, where this theory fails and no spread is given. A reaction's rate is how fast an unreacted site is converted for good, if that were its only reaction. A product can fall back until its by-product leaves, or until a further step uses it up, which is assumed to take a second. Only the time that a site spends unreacted is counted, so a rate can exceed that step's. The rate includes the wait for a molecule, so it can't exceed the collisions, and methods that all reach that limit may still differ on the barrier. Tunnelling, other conformers and a weakly bound molecule's free gliding are left out, so the spread isn't the whole error. These are single steps on an ideal face, and not rates of growth."}, "known_errors": ["This method's transition states missed our check against measurements: r²SCAN+rVV10 put 18 of 19, mostly of small molecules on silicon and metals, lower against the gas than experiments do, and was off by 0.38 eV on average (76% of their mean size, or 3.7 decades in a rate at 250 °C), and rev-vdW-DF2 by 0.30 eV (59%). A second check judged r²SCAN+rVV10's mean errors by pass marks that we fixed beforehand. Its measurements are mostly of small molecules, and its desorptions mostly of weakly bound ones, near 200 K. The 55 free-energy barriers to desorption from metals were 22% off, mostly too high, which passes, but is no better than guessing one value for all (rev-vdW-DF2 was 30% off, mostly too low, and misses). Without Au and Ag r²SCAN+rVV10's error is 32%, which would miss. The 31 on bare oxides and graphite were 18% off, which passes (rev-vdW-DF2 was 29% off, and misses). The 20 prefactors of desorption were 1.5 decades off, mostly too high, which only just passes, but is no better than guessing one value for all. The 16 free-energy barriers to a first reaction on metals were 26% off, mostly too low, which misses (rev-vdW-DF2 was 26% off, mostly too low, and misses). The 14 free-energy barriers to a layer's decomposition on metals were 51% off, mostly too high, which misses, and is no better than guessing one value for all (rev-vdW-DF2 was 50% off, and misses). The worst was four times too high, in a perfect layer that left its fragments no free site, and 3 more layers gave no value. The 10 chances that a precursor reacts at a collision were 4.2 decades off, too high in 8, which misses, and is no better than guessing one value for all (rev-vdW-DF2 was 4.0 decades off, too high in 8, and misses). About half of those references are our estimates from the dose that saturates a face, whereas the calculation is for its best site. The 12 chances that H₂ or CH₄ reacts at a collision with a metal were 1.6 decades off, too high in 12, which passes (rev-vdW-DF2 was 1.0 decades off, too high in 10, and passes). The 43 full layers' densities were 27% off, which misses. On metals the outcome was right for 42 of 43 molecules that react on heating, and 18 of 27 that leave whole, which misses. Another 5 of its slowest cases hadn't ended. No rate was checked for a precursor of Mo, Ru or Hf, on a native oxide, or for any precursor on a layer.", "The layer is one packing in a small periodic cell, on an ideal slab, and a missing molecule repeats in every cell. A real layer has a range of gaps, and boundaries and dirt, and can spread aside to make room. A co-reactant can also change it, as by hydrolysing a silane's remaining ligands. So these numbers don't say whether a real film grows. No barrier in a layer has been checked against a measurement.", "Forty cases on layers were searched again, from another seed and with twice the effort. In r²SCAN+rVV10, 76 bound states moved by 0.06 eV on average (5% of the binding), and three were lower by 0.2 to 0.9 eV. 126 reactions' tops moved by 0.15 eV (13% of their mean distance from the gas's level): 12 were lower by 0.2 to 1.3 eV, and 14 higher by 0.2 to 1.0. So the fastest rate at 250 °C moved over a hundredfold on 17 of 75 faces. Both searches share their potentials and their rules for sites, and can miss the same path.", "Outside the rates, energies are electronic ones, extrapolated to no smearing, with no zero-point, thermal or entropy terms and no spin–orbit coupling. They hold for this slab and coverage, and the slab's size wasn't varied for this case.", "These are calculated steps on ideal slabs, and no forecast of whether or where a film grows, even where the methods agree. A rule that we built on such steps called 22 of 50 published cases of selective deposition rightly (44%), where always saying “no selectivity” gets 25.", "The SiO₂ slab isn't in its lowest form. The values here count from the slab as it was prepared, unless they say otherwise."], "doubts": ["This is one patch of 1.5 nm² of one glass, whose sites differ from each other and from other patches'. It has strained small rings, and hollows about 5 Å deep."], "on_the_full_layer": {"the_layer_alone": {"room_above_the_roomiest_site_Å": 3.2, "gap_eV": {"r²SCAN+rVV10": 5.7, "HSE06-D3(BJ)": 6.59}, "band_edges_from_the_vacuum_eV": {"r²SCAN+rVV10": {"highest_filled": -6.93, "lowest_empty": -1.22}, "HSE06-D3(BJ)": {"highest_filled": -7.57, "lowest_empty": -0.97}}, "dipole_e_Å": 0.06}, "binding": {"value": {"quantity": "adsorption energy of the whole precursor, which is negative where it binds", "eV": {"r²SCAN+rVV10": -0.53, "HSE06-D3(BJ)": -0.69, "optB88-vdW": -0.73, "rev-vdW-DF2": -0.48, "ωB97M-V": -0.62}, "agreement": "The slab's 5 methods with dispersion agree on the sign, and span 0.25 eV, or 47% of r²SCAN+rVV10's value."}, "held_by": "no bond or hydrogen bond, going by distances", "shortest_distances_Å": {"its Cl to an inhibitor's H": 2.88}, "height_of_its_Ta_above_the_undisturbed_layer's_highest_heavy_atom_Å": 1.4, "bader_charge_of_the_bound_molecule_e": 0.0}, "reactions": [{"sort": "exchange of its Cl with the face's O–H", "equation": "O–H* + TaCl₅ → O–TaCl₄* + HCl"}, {"sort": "an attack across the Si–O bond that anchors the inhibitor", "equation": "O–[C₃H₉Si]* + TaCl₅ → O–TaCl₄* + [C₃H₉Si]Cl"}], "rates": {"celsius": [250, 400, 550], "gas_pressure_Pa": 10, "log10_collisions_with_a_site_per_second": [4.1, 4.0, 4.0], "the_whole_molecule": {"vibrations": "estimated", "entropy_of_adsorption_J_per_mol_K_at_400_C_and_1_bar": -170, "desorption": {"log10_rate_constant_per_second": {"r²SCAN+rVV10": [13.0, "at once", "at once"], "rev-vdW-DF2": ["at once", "at once", "at once"], "optB88-vdW": [11.0, 12.3, 13.1], "HSE06-D3(BJ)": [11.4, 12.6, "at once"], "ωB97M-V": [12.1, 13.1, "at once"]}}, "log10_share_of_sites_taken_if_it_did_not_react": {"r²SCAN+rVV10": [-8.9, -9.8, -10.3], "rev-vdW-DF2": [-9.4, -10.2, -10.6], "optB88-vdW": [-7.0, -8.3, -9.1], "HSE06-D3(BJ)": [-7.3, -8.6, -9.3], "ωB97M-V": [-8.0, -9.1, -9.8], "spread": [2.4, 1.9, 1.5]}}, "reactions": [{"equation": "O–H* + TaCl₅ → O–TaCl₄* + HCl"}, {"equation": "O–[C₃H₉Si]* + TaCl₅ → O–TaCl₄* + [C₃H₉Si]Cl, where the inhibitor's group is in square brackets", "vibrations": "estimated", "over_its_transition_state_from_the_bound_molecule": {"log10_prefactor_per_second_at_400_C": 14.4, "arrhenius_activation_energy_eV_at_400_C": {"r²SCAN+rVV10": 1.57, "rev-vdW-DF2": 1.66, "optB88-vdW": 1.55, "HSE06-D3(BJ)": 1.62, "ωB97M-V": 1.38}, "log10_rate_constant_per_second": {"r²SCAN+rVV10": [-0.7, 2.6, 4.8], "rev-vdW-DF2": [-1.6, 2.0, 4.2], "optB88-vdW": [-0.5, 2.8, 4.9], "HSE06-D3(BJ)": [-1.2, 2.3, 4.5], "ωB97M-V": [1.1, 4.1, 5.9], "spread": [2.7, 2.1, 1.7]}}, "log10_reverse_rate_constant_per_second": {"r²SCAN+rVV10": [1.2, 3.9, 5.6], "rev-vdW-DF2": [1.9, 4.4, 6.0], "optB88-vdW": [2.0, 4.5, 6.1], "HSE06-D3(BJ)": [1.2, 3.8, 5.6], "ωB97M-V": [1.7, 4.3, 5.9], "spread": [0.8, 0.7, 0.5]}, "log10_chance_that_a_colliding_molecule_reacts_before_it_leaves": {"r²SCAN+rVV10": [-13.7, -11.2, -9.5], "rev-vdW-DF2": [-15.0, -12.2, -10.4], "optB88-vdW": [-11.5, -9.5, -8.2], "HSE06-D3(BJ)": [-12.5, -10.3, -8.8], "ωB97M-V": [-11.0, -9.1, -7.8], "spread": [4.0, 3.1, 2.6]}, "log10_rate_per_site_per_second_if_it_were_the_only_reaction": {"r²SCAN+rVV10": [-9.6, -7.1, -5.5], "rev-vdW-DF2": [-10.9, -8.2, -6.4], "optB88-vdW": [-7.4, -5.5, -4.2], "HSE06-D3(BJ)": [-8.4, -6.3, -4.8], "ωB97M-V": [-6.9, -5.0, -3.8], "spread": [4.0, 3.2, 2.6]}}]}}, "on_the_layer_with_one_molecule_missing": {"the_layer_alone": {"room_above_the_roomiest_site_Å": 4.3, "gap_eV": {"r²SCAN+rVV10": 5.64, "HSE06-D3(BJ)": 6.53}, "band_edges_from_the_vacuum_eV": {"r²SCAN+rVV10": {"highest_filled": -7.07, "lowest_empty": -1.43}, "HSE06-D3(BJ)": {"highest_filled": -7.71, "lowest_empty": -1.18}}, "dipole_e_Å": -0.1}, "binding": {"value": {"quantity": "adsorption energy of the whole precursor, which is negative where it binds", "eV": {"r²SCAN+rVV10": -0.85, "HSE06-D3(BJ)": -0.94, "optB88-vdW": -0.92, "rev-vdW-DF2": -0.63, "ωB97M-V": -0.97}, "agreement": "The slab's 5 methods with dispersion agree on the sign, and span 0.34 eV, or 40% of r²SCAN+rVV10's value."}, "held_by": "bonding of its Ta to the face's O and hydrogen bonding of its Cl to the face's H", "shortest_distances_Å": {"its Cl to the face's H": 2.54, "its Ta to the face's O": 2.23}, "height_of_its_Ta_above_the_undisturbed_layer's_highest_heavy_atom_Å": -0.4, "bader_charge_of_the_bound_molecule_e": -0.07}, "reactions": [{"sort": "exchange of its Cl with the face's O–H", "equation": "O–H* + TaCl₅ → O–TaCl₄* + HCl"}, {"sort": "an attack across the Si–O bond that anchors the inhibitor", "equation": "O–[C₃H₉Si]* + TaCl₅ → O–TaCl₄* + [C₃H₉Si]Cl"}], "rates": {"celsius": [250, 400, 550], "gas_pressure_Pa": 10, "log10_collisions_with_a_site_per_second": [4.1, 4.0, 4.0], "the_whole_molecule": {"vibrations": "estimated", "entropy_of_adsorption_J_per_mol_K_at_400_C_and_1_bar": -186, "desorption": {"log10_prefactor_per_second_at_400_C": 17.6, "arrhenius_activation_energy_eV_at_400_C": {"r²SCAN+rVV10": 0.84, "rev-vdW-DF2": 0.62, "optB88-vdW": 0.91, "HSE06-D3(BJ)": 0.93, "ωB97M-V": 0.96}, "log10_rate_constant_per_second": {"r²SCAN+rVV10": [9.4, 11.2, 12.4], "rev-vdW-DF2": [11.5, 12.9, "at once"], "optB88-vdW": [8.7, 10.7, 12.0], "HSE06-D3(BJ)": [8.5, 10.6, 11.8], "ωB97M-V": [8.2, 10.3, 11.6], "spread": [3.3, 2.6, null]}}, "log10_share_of_sites_taken_if_it_did_not_react": {"r²SCAN+rVV10": [-5.3, -7.2, -8.4], "rev-vdW-DF2": [-7.5, -8.9, -9.7], "optB88-vdW": [-4.6, -6.7, -8.0], "HSE06-D3(BJ)": [-4.4, -6.5, -7.8], "ωB97M-V": [-4.2, -6.3, -7.7], "spread": [3.3, 2.6, 2.0]}}, "reactions": [{"equation": "O–H* + TaCl₅ → O–TaCl₄* + HCl"}, {"equation": "O–[C₃H₉Si]* + TaCl₅ → O–TaCl₄* + [C₃H₉Si]Cl, where the inhibitor's group is in square brackets", "vibrations": "estimated", "over_its_transition_state_from_the_bound_molecule": {"log10_prefactor_per_second_at_400_C": 13.2, "log10_rate_constant_per_second": {"r²SCAN+rVV10": [-4.3, -0.4, 2.1], "rev-vdW-DF2": [-4.0, -0.2, 2.3], "optB88-vdW": [-3.3, 0.3, 2.7], "HSE06-D3(BJ)": [-4.8, -0.8, 1.8], "ωB97M-V": [-3.0, 0.6, 2.9], "spread": [1.8, 1.4, 1.1]}}, "log10_rate_per_site_per_second_if_it_were_the_only_reaction": {"r²SCAN+rVV10": [-9.6, -7.6, -6.3], "rev-vdW-DF2": [-11.5, -9.0, -7.5], "optB88-vdW": [-8.0, -6.3, -5.3], "HSE06-D3(BJ)": [-9.3, -7.3, -6.1], "ωB97M-V": [-7.2, -5.7, -4.8], "spread": [4.3, 3.3, 2.7]}}]}}, "run_times": ["annealing of the layer with the learned potential PET-MAD and D3(BJ), 2 runs (137 to 149 atoms): 374 to 556 s each on 16 vCPUs (AMD EPYC).", "search for the precursor's poses on the layer with the learned potential PET-MAD and D3(BJ), 2 runs (143 to 155 atoms): 1,029 to 1,230 s each on 16 vCPUs (AMD EPYC).", "search for the precursor's reaction in the layer with the learned potential PET-MAD and D3(BJ), 4 runs (143 to 155 atoms): 2,384 to 3,605 s each on 16 vCPUs (AMD EPYC, Intel Xeon).", "r²SCAN+rVV10 relaxation of a molecule in the DFT code, with the learned potential PET-MAD choosing the steps, 4 runs (2 to 14 atoms): 15 to 35 s each on 8 vCPUs (AMD EPYC).", "r²SCAN+rVV10 single point of a molecule in the DFT code, with a search for lower electronic states, 4 runs (2 to 14 atoms): 16 to 39 s each on 8 vCPUs (AMD EPYC).", "r²SCAN+rVV10 relaxation, with the learned potential PET-MAD choosing the steps, 16 runs (129 to 155 atoms): 31 to 205 s each on 16 vCPUs (AMD EPYC, Intel Xeon).", "anneals by molecular dynamics, and relaxations with a learned potential, and not DFT, 6 runs (143 to 155 atoms): 55 to 150 s each on one shared H100.", "r²SCAN+rVV10 single point, with a search for lower electronic states, 16 runs (129 to 155 atoms): 84 to 286 s each on 16 vCPUs (AMD EPYC, Intel Xeon).", "r²SCAN+rVV10 search for a saddle in the DFT code, with the learned potential PET-MAD choosing the steps, 4 runs (143 to 155 atoms): 82 to 315 s each on 16 vCPUs (AMD EPYC, Intel Xeon).", "rev-vdW-DF2 single point, with a search for lower electronic states, 2 runs (137 to 149 atoms): 59 to 65 s each on 16 vCPUs (AMD EPYC).", "optB88-vdW single point, with a search for lower electronic states, 2 runs (137 to 149 atoms): 66 to 127 s each on 16 vCPUs (Intel Xeon).", "HSE06-D3(BJ) single point, with a search for lower electronic states, 2 runs (137 to 149 atoms): 14 to 16 s each on one H200.", "ωB97M-V single point, with a search for lower electronic states, 2 runs (137 to 149 atoms): 24 to 26 s each on one H200.", "rev-vdW-DF2 single point of a molecule in the DFT code, with a search for lower electronic states, 4 runs (2 to 14 atoms): 15 to 56 s each on 8 vCPUs (AMD EPYC, Intel Xeon).", "optB88-vdW single point of a molecule in the DFT code, with a search for lower electronic states, 4 runs (2 to 14 atoms): 11 to 51 s each on 8 vCPUs (AMD EPYC, Intel Xeon).", "HSE06-D3(BJ) single point of a molecule in the DFT code, with a search for lower electronic states, 4 runs (2 to 14 atoms): 14 to 38 s each on 8 vCPUs (AMD EPYC).", "ωB97M-V single point of a molecule in the DFT code, with a search for lower electronic states, 4 runs (2 to 14 atoms): 35 to 291 s each on 8 vCPUs (AMD EPYC, Intel Xeon).", "rev-vdW-DF2 single points on 7 structures in the DFT code, with a search for lower electronic states, 2 runs (143 to 155 atoms): 532 to 656 s each on 16 vCPUs (AMD EPYC, Intel Xeon).", "optB88-vdW single points on 7 structures in the DFT code, with a search for lower electronic states, 2 runs (143 to 155 atoms): 366 to 837 s each on 16 vCPUs (AMD EPYC, Intel Xeon).", "HSE06-D3(BJ) single points on 7 structures in the DFT code, with a search for lower electronic states, 2 runs (143 to 155 atoms): 1,529 to 1,877 s each on 16 vCPUs (AMD EPYC).", "ωB97M-V single points on 7 structures in the DFT code, with a search for lower electronic states, 2 runs (143 to 155 atoms): 3,967 to 15,097 s each on 16 vCPUs (AMD EPYC, Intel Xeon).", "r²SCAN+rVV10 force constants by finite differences in the DFT code, 2 runs (137 to 143 atoms): 168 to 419 s each on 16 vCPUs (AMD EPYC).", "r²SCAN+rVV10 force constants by finite differences in the DFT code (6 atoms): 161 s on 8 vCPUs (AMD EPYC)."]}